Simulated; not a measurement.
{"formula": "Bi2O3", "space_group": "P2_1/c", "property": "a calculation that gave no result", "of": {"calculation": "a search for hops in a learned potential", "settings": {"ion": "O", "by": "interstitial"}}, "method": {"name": "a search for hops in a learned potential, for the crystal as relaxed in r²SCAN", "program": "UPET 0.3.1, and the DFT code"}, "notes": ["The remaining notes are on the crystal's structure and ground state.", "With spin–orbit coupling a gap in r²SCAN is usually too narrow, so it needn't be nearer the real one than the gap without."], "structure": {"cell": {"a": 5.869, "b": 8.224, "c": 7.514, "beta": 112.92}, "sites": [["Bi", "4e", 0.0239, 0.1822, 0.3624], ["Bi", "4e", 0.4588, 0.5418, 0.723], ["O", "4e", 0.2321, 0.5287, 0.991], ["O", "4e", 0.265, 0.5478, 0.373], ["O", "4e", 0.2771, 0.1964, 0.2086]], "relaxed_in": "r²SCAN", "starting_structure": "a measured one from the Crystallography Open Database"}, "ground_state": {"method": "r²SCAN", "program": "dft", "energy_above_hull_meV_per_atom": 0, "magnetic_order": "none"}, "notes_on_the_results": {"notes": ["No barrier is given for interstitial O, since the search in the learned potential failed to reach the saddle of a hop that may decide the barrier, and a second search, in PET-OMat, gave no sound path either. So DFT had no sound path to calculate. The search ran in the learned potential PET-MAD, in a supercell of 80 atoms that repeats every 11.1 Å, with the crystal's lattice held. The interstitial and its saddles were then relaxed again in a cell of 320 atoms (16.4 Å), whose energies are given. The potential has no notion of charge. The interstitial can rest in several forms. Form A is a pair of O atoms 2.58 Å apart that share one O2 site. Form B, which is 0.69 eV higher, is at (0.63, 0.13, 0.11), with 2 Bi at 2.20 to 2.53 Å and 1 O at 1.49 Å. Form C, which is 0.81 eV higher, is at (0.42, 0.19, 0.15), with 1 O at 1.48 Å. Form D, which is 0.82 eV higher, is at (0.11, 0.14, 0.13), with 1 O at 1.47 Å. Energies are counted from the interstitial's lowest form. The interstitial's lowest hops are one from form A to form A, in which 4 atoms move together, by 2.58, 2.16, 1.36 and 1.30 Å, with its saddle at 0.36 eV; one from form A to form B, in which 3 atoms move together, by 2.58, 2.51 and 1.36 Å, at 0.71 eV; one from form A to form B, of 1.30 Å, at 0.79 eV in the smaller cell; one from form A to form A, in which 3 atoms move together, by 2.08, 1.36 and 1.36 Å, at 0.85 eV; one from form C to form D, in which 2 atoms move together, by 1.09 and 1.07 Å, at 0.95 eV (0.33 in the smaller cell). A saddle that is given only for the smaller cell couldn't be followed into the larger. Of 40 candidate hops, 8 were followed to a saddle. As the potential relaxes them, without DFT, the hops that it followed to a saddle cross the crystal along a at 0.36 eV, which is at best an upper limit. That figure doesn't count as a value. Halfway along, and roughly relaxed by the potential in the smaller cell, one hop whose saddle wasn't reached lies at 0.36 eV. The search broke down there, so that is no result. Its band had its highest image at 3.06 eV when given up, which is no result either. The search was then repeated with PET-OMat as the potential. As the potential relaxes them, without DFT, the hops that it followed to a saddle cross the crystal along [201] at 0.50 eV, which fails a check and may be far off. That figure doesn't count as a value. Halfway along, and roughly relaxed by the potential in the smaller cell, one hop whose saddle wasn't reached lies at 0.33 eV. The search broke down there, so that is no result. Its band had its highest image at 33.49 eV when given up, which is no result either. Every barrier, place, length and energy here, but the perfect crystal's, comes from structures that the learned potential relaxed and DFT didn't. Fixed settings of the search for hops, unless a run says otherwise: BFGS relaxes the defect's forms to 0.015 eV/Å or for 150 steps, whichever comes first. A band starts with 5 to 9 images between its ends, and has springs of 1 eV/Å² and the improved tangent. FIRE moves it to 0.3 eV/Å or for 25 steps, and then, with its top image climbing and looser limits for the others, to 0.04 eV/Å or for 80 steps. A band that passes a resting place is split there. A top image that hasn't settled is then moved on its own, by BFGS. A hop is given up if its ends relax to other places, if over 0.12 eV/Å is left on its top image, or if an atom jumps over 2.2 Å between images. In a larger cell BFGS relaxes each form and saddle to 0.01 eV/Å or for 110 steps, with a saddle kept from moving along its band. Any band still running 120 minutes into the search is stopped, and so is any relaxation at 180 minutes. Within one search, any second potential only recalculates the energies, with no atom moved, and its figures aren't given here.", "The remaining notes are on the crystal's structure and ground state.", "Without spin–orbit coupling, a wide gap in r²SCAN of an oxide of Bi is typically within about 10% of the measured edge of absorption."]}, "run_times": {"this_calculation": ["The learned potential PET-MAD, relaxations and nudged elastic bands for an interstitial's hops (81 atoms, at least 8 paths, minima and saddles relaxed again with 321 atoms): 82 min on 16 vCPUs (AMD EPYC).", "The learned potential PET-OMat, relaxations and nudged elastic bands for an interstitial's hops (81 atoms, at least 19 paths, minima and saddles relaxed again with 321 atoms): 45 min on 16 vCPUs (Intel Xeon).", "Together these used 34 vCPU-hours."]}}